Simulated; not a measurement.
{"formula": "NaMo2(PO4)3", "space_group": "C2", "property": "dielectric response", "method": {"name": "r²SCAN+U (U = 2.7 eV on Mo) finite displacements for the vibrations and the Born charges, by forces and Berry phases, and HSE06 perturbation theory for the electronic permittivity, at 0 K, in its magnetic order", "program": "dft", "known_error": "In our tests of this method on magnetic insulators in which HSE06 gave a value, most of them with a U, the electronic permittivity was typically 5% from the measured one (12 crystals, whose mean errors reached 10%), and the static one typically 7% (15, many measured at room temperature, whose mean errors reached 21%), but no tested crystal had a moment on a 4d or 5d metal."}, "notes": ["Perturbation theory here doesn't take r²SCAN with spin, so the electronic permittivity is HSE06's, on the same structure.", "The indices and the reflectance, at normal incidence, hold well below the gap and above the vibrations, and the polarisability is by Clausius and Mossotti's relation. A single permittivity is a mean over directions, and the single index and the reflectance follow from the mean electronic permittivity. The principal indices are listed lowest first, and the birefringence is their spread.", "Tensors have x along a and y in the plane of a and b, and a Born tensor is that of the atom at its site's listed position, with a row for each direction of the field. An element's sites are numbered in the structure's order.", "The listed frequencies are harmonic, at Γ and transverse, with each degenerate set given once. Stability away from Γ wasn't calculated.", "The static permittivity is for a cell that keeps its shape, so it leaves out any part from a piezoelectric strain.", "The remaining notes are on the crystal's structure and ground state.", "The gap in r²SCAN+U may be too narrow, but a U on Mo or W can also open a gap in a crystal that is really a metal.", "r²SCAN+U can choose the wrong magnetic order, or give one to a crystal that really has none.", "With a U, an order of the d orbitals can distort a crystal far more than it really does."], "values": {"static_permittivity": 8.58, "electronic_permittivity": 3.3, "ionic_permittivity": 5.27, "refractive_index": 1.82, "principal_refractive_indices": [1.785, 1.824, 1.844], "birefringence": 0.059, "reflectance_below_the_gap": 0.084, "electronic_polarisability_Å3_per_formula_unit": 25.0, "static_permittivity_tensor": [[8.33, 0, 0.09], [0, 9.34, 0], [0.09, 0, 8.06]], "electronic_permittivity_tensor": [[3.23, 0, 0.06], [0, 3.4, 0], [0.06, 0, 3.29]], "born_charges_e": [{"site": "Na", "mean": 1.18, "tensor": [[1.07, 0.04, 0.01], [-0.06, 1.05, -0.05], [0.01, 0.02, 1.41]]}, {"site": "Mo1", "mean": 5.33, "tensor": [[5.14, 0.02, -0.34], [0.22, 5.53, 0.26], [-0.18, 0.29, 5.32]]}, {"site": "Mo2", "mean": 5.38, "tensor": [[5.2, 0.4, 0.52], [0.29, 5.58, -0.08], [0.34, -0.28, 5.36]]}, {"site": "P1", "mean": 4.5, "tensor": [[4.11, 0, 0.02], [0, 4.96, 0], [-1.09, 0, 4.42]]}, {"site": "P2", "mean": 4.55, "tensor": [[4.37, 0, -0.08], [0, 5.0, 0], [-1.39, 0, 4.27]]}, {"site": "P3", "mean": 4.52, "tensor": [[4.63, -0.32, 0.33], [-0.43, 4.72, -0.16], [0.44, 1.12, 4.22]]}, {"site": "P4", "mean": 4.59, "tensor": [[4.96, 0.32, -0.15], [-0.03, 4.62, -0.16], [0.66, -1.23, 4.18]]}, {"site": "O1", "mean": -2.15, "tensor": [[-2.4, 0.87, -1.55], [0.82, -1.64, 0.86], [-1.26, 0.57, -2.42]]}, {"site": "O2", "mean": -2.0, "tensor": [[-2.18, -0.78, -1.24], [-0.57, -1.42, -0.65], [-1.16, -0.56, -2.39]]}, {"site": "O3", "mean": -2.11, "tensor": [[-1.03, -0.07, 0.01], [-0.06, -2.83, 1.65], [0.15, 1.49, -2.48]]}, {"site": "O4", "mean": -2.15, "tensor": [[-1.05, 0.04, 0.1], [-0.06, -2.85, -1.68], [0.12, -1.52, -2.54]]}, {"site": "O5", "mean": -2.04, "tensor": [[-2.45, 1.05, 0.52], [1.39, -2.06, -0.45], [0.96, -0.56, -1.61]]}, {"site": "O6", "mean": -2.14, "tensor": [[-2.6, -1.14, 0.71], [-1.43, -2.13, 0.59], [1.13, 0.62, -1.69]]}, {"site": "O7", "mean": -1.99, "tensor": [[-2.1, 0.59, 1.14], [0.76, -1.41, -0.76], [1.17, -0.72, -2.45]]}, {"site": "O8", "mean": -2.11, "tensor": [[-2.41, -0.81, 1.52], [-0.75, -1.49, 0.82], [1.22, 0.84, -2.44]]}, {"site": "O9", "mean": -2.27, "tensor": [[-1.2, 0.48, 0.08], [0.4, -3.86, -0.99], [0.13, -1.41, -1.74]]}, {"site": "O10", "mean": -2.22, "tensor": [[-1.18, -0.44, 0.1], [-0.28, -3.76, 0.99], [-0.03, 1.48, -1.73]]}, {"site": "O11", "mean": -2.07, "tensor": [[-3.14, -0.92, -0.75], [-0.81, -1.47, -0.26], [-1.11, -0.65, -1.61]]}, {"site": "O12", "mean": -2.27, "tensor": [[-3.5, 0.95, -0.98], [1.03, -1.58, 0.43], [-1.33, 0.6, -1.74]]}], "infrared_active_frequencies_cm-1": [64, 64, 69, 101, 107, 108, 114, 116, 120, 130, 138, 138, 142, 148, 150, 152, 157, 159, 162, 170, 170, 177, 182, 192, 203, 205, 207, 210, 215, 221, 223, 235, 235, 241, 247, 248, 253, 265, 267, 295, 300, 302, 308, 312, 317, 329, 331, 346, 351, 365, 376, 378, 384, 412, 415, 419, 419, 422, 423, 436, 437, 445, 466, 528, 534, 536, 540, 544, 548, 551, 562, 562, 568, 573, 579, 631, 638, 644, 664, 665, 688, 908, 923, 958, 959, 971, 982, 991, 1000, 1000, 1011, 1023, 1025, 1044, 1053, 1063, 1063, 1065, 1066, 1072, 1083, 1088, 1198, 1203, 1203], "permittivity_that_each_adds": [0.01, 0.02, 0.0, 0.01, 0.04, 0.03, 0.09, 0.0, 0.1, 0.0, 0.08, 0.0, 0.04, 0.01, 0.0, 0.03, 0.01, 0.07, 0.0, 0.02, 0.0, 0.03, 0.05, 0.01, 0.1, 0.0, 0.05, 0.01, 0.03, 0.0, 0.21, 0.05, 0.12, 0.05, 0.03, 0.02, 0.04, 0.0, 0.04, 0.01, 0.05, 0.02, 0.02, 0.0, 0.01, 0.64, 0.53, 0.18, 0.01, 0.58, 0.01, 0.25, 0.26, 0.0, 0.0, 0.0, 0.0, 0.0, 0.0, 0.0, 0.0, 0.0, 0.0, 0.0, 0.0, 0.0, 0.0, 0.0, 0.0, 0.0, 0.0, 0.0, 0.0, 0.0, 0.0, 0.08, 0.0, 0.01, 0.0, 0.0, 0.0, 0.0, 0.01, 0.15, 0.05, 0.17, 0.14, 0.13, 0.15, 0.07, 0.01, 0.02, 0.03, 0.05, 0.01, 0.01, 0.0, 0.01, 0.02, 0.01, 0.08, 0.0, 0.03, 0.0, 0.0], "other_optical_frequencies_cm-1": [], "highest_polar_longitudinal_frequency_cm-1": 1250}, "structure": {"cell": {"a": 15.146, "b": 8.654, "c": 8.919, "beta": 124.48}, "sites": [["Na", "4c", 0.2475, 0, 0.2507], ["Mo", "4c", 0.1058, 0.4968, 0.318], ["Mo", "4c", 0.1056, 0.9974, 0.8186], ["P", "2a", 0, 0.2067, 0], ["P", "2b", 0, 0.2889, 0.5], ["P", "4c", 0.1437, 0.8529, 0.4968], ["P", "4c", 0.1454, 0.64, 0.9983], ["O", "4c", 0.0416, 0.9127, 0.3217], ["O", "4c", 0.0475, 0.5766, 0.8246], ["O", "4c", 0.0614, 0.1894, 0.6719], ["O", "4c", 0.0631, 0.305, 0.174], ["O", "4c", 0.0834, 0.1078, 0.0003], ["O", "4c", 0.0828, 0.3891, 0.4982], ["O", "4c", 0.1459, 0.8828, 0.6662], ["O", "4c", 0.1481, 0.5986, 0.1674], ["O", "4c", 0.1523, 0.6756, 0.4867], ["O", "4c", 0.1523, 0.8171, 0.9948], ["O", "4c", 0.2372, 0.9266, 0.5029], ["O", "4c", 0.2436, 0.5718, 0.011]], "relaxed_in": "r²SCAN+U (U = 2.7 eV on Mo)", "starting_structure": "a measured one from the Crystallography Open Database"}, "ground_state": {"method": "r²SCAN+U", "program": "dft", "energy_above_hull_meV_per_atom": 0, "magnetic_order": "antiferromagnetic"}, "notes_on_the_results": {"notes": ["Of the 5.27 that the ions add to the mean permittivity, 0.64 comes from the vibration at 329 cm⁻¹ (kinetic energy 68% O and 29% Mo), 0.58 from that at 365 cm⁻¹ (65% O and 31% Mo) and 0.53 from that at 331 cm⁻¹ (64% O and 30% Mo). The lowest vibration that adds 0.1 or more is at 120 cm⁻¹ (78% Na and 17% O), and adds 0.10. The polar vibrations' mean frequency, weighted by what each adds and taken over inverse squares, is 272 cm⁻¹. That leaves out those under 108 cm⁻¹, which together add only 0.08.", "The lowest optical vibration's kinetic energy is 97% O, and the highest one's 67% O and 33% P.", "For comparison, the crystal was relaxed again and calculated wholly in PBEsol, with a U of 4.38 eV on Mo. Its volume there is 0.3% larger. Its gap on the k-mesh is then 1.58 eV. That gives a mean electronic permittivity of 3.65 and a static one of 9.24, with the lowest vibration at 55 cm⁻¹. That relaxation, and any run in PBEsol with phonons or Berry phases, count in this record's times, but not in its values.", "The remaining notes are on the crystal's structure and ground state.", "The crystal's relaxation began in space group R-3c with 36 atoms in the primitive cell, and didn't keep that symmetry."]}, "run_times": {"this_property": ["r²SCAN+U finite-difference Γ-point phonons with their ground state (72 atoms, 18 k-points, spin-polarised): 1.8 h on 16 vCPUs (Intel Xeon).", "r²SCAN+U single point with Berry-phase polarisation, 109 runs (72 atoms, 48 k-points, spin-polarised): 2.0 to 7.5 min each on 16 vCPUs, summing to 8.6 h.", "HSE06 single point (72 atoms, 4 k-points, spin-polarised): 47 min on 16 vCPUs (Intel Xeon).", "HSE06 DFPT permittivity and Born charges with their ground state (72 atoms, 4 k-points, further k-points of its own for the field's response, spin-polarised): 31 min on 32 vCPUs (Intel Xeon).", "PBEsol+U single point, 2 runs (72 atoms, 12 k-points, spin-polarised): 19 to 52 s each on 16 vCPUs.", "PBEsol+U search for the lowest filling of the orbitals (72 atoms, 4 k-points, spin-polarised, light settings): 5.1 min on 16 vCPUs (Intel Xeon).", "PBEsol+U relaxation, 2 runs (72 atoms, spin-polarised): 87 s (36 k-points, 2 steps) and 3.7 min (12 k-points, 12 steps) on 16 vCPUs (Intel Xeon).", "PBEsol+U single point with band energies, 3 runs (72 atoms, 36 k-points, spin-polarised): from 1.9 min (bands at 15 k-points) to 3.0 min (bands at 50 k-points) on 16 vCPUs (Intel Xeon), summing to 6.9 min.", "PBEsol+U DFPT Γ-point phonons, permittivity and Born charges with their ground state (72 atoms, 18 k-points, further k-points of its own for the field's response, spin-polarised): 70 min on 16 vCPUs (Intel Xeon).", "Together these used 219 vCPU-hours."]}}